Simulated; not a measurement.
{"formula": "V4O7", "space_group": "P-1", "property": "sound speeds, the Debye temperature, and rough estimates of the thermal conductivity", "method": {"name": "Christoffel's equation for sound, starting from the crystal as relaxed in BLYP", "program": "dft", "run_in": "BLYP", "by_quantity": ["Debye temperature, longitudinal speed of sound, transverse speed of sound: BLYP, from the elastic constants"], "in_general": "The elastic constants, from strained cells in the ground state's own method, give the speeds and the Debye temperature. Cahill's model gives the conductivity of a glass, and Slack's formula a rough one for the crystal, with no scattering calculated and the anharmonicity guessed from Poisson's ratio. In our test on 51 measured crystals, with r²SCAN's elastic constants, Slack's was typically off by a factor of 2.6, either way. The ground state's own program gives the stresses. Our own scripts fit the elastic constants to them, and apply the published formulas.", "caveats": ["The ground state's runs didn't search the filling of the open d or f shell, so a state of lower energy, perhaps with a gap, may have been missed."]}, "values": {"longitudinal_sound_speed_of_a_polycrystal_in_km/s": 8.14, "shear_sound_speed_of_a_polycrystal_in_km/s": 4.29, "Debye_mean_of_the_sound_speeds_in_km/s": 4.79, "highest_sound_speed_in_any_direction_in_km/s": 8.53, "lowest_sound_speed_in_any_direction_in_km/s": 3.71, "acoustic_impedance_of_a_polycrystal_in_MRayl": 36.9, "Debye_temperature_from_the_elastic_constants_in_K": 651, "least_lattice_thermal_conductivity_at_300_K_by_Cahill's_model_in_W/(m_K)": 1.44, "lattice_thermal_conductivity_at_300_K_by_Slack's_formula_in_W/(m_K)": null}, "structure": {"cell": {"a": 5.608, "b": 6.883, "c": 7.111, "alpha": 64.3, "beta": 70.55, "gamma": 75.11}, "sites": [["V", "2i", 0.1841, 0.1024, 0.2574], ["V", "2i", 0.1879, 0.0946, 0.7598], ["V", "2i", 0.2815, 0.6284, 0.5868], ["V", "2i", 0.2878, 0.6267, 0.0833], ["O", "2i", 0.0268, 0.1697, 0.0197], ["O", "2i", 0.0827, 0.3882, 0.2542], ["O", "2i", 0.1689, 0.7731, 0.2985], ["O", "2i", 0.204, 0.9475, 0.5645], ["O", "2i", 0.3539, 0.3337, 0.5936], ["O", "2i", 0.4036, 0.5337, 0.8389], ["O", "2i", 0.4726, 0.8981, 0.8594]], "relaxed_in": "BLYP", "starting_structure": "a measured one from the Crystallography Open Database"}, "notes_on_the_results": {"notes": ["Sound, from the elastic constants by the DFT code's BLYP: in a polycrystal 8.14 km/s lengthwise and 4.29 in shear, from a bulk modulus of 189 GPa, a shear modulus of 83.7 GPa and a density of 4.54 g/cm³. Its acoustic impedance is 36.9 MRayl.", "The three waves' speeds in km/s are 7.91, 4.68 and 4.27 along a; 7.95, 4.55 and 4.19 along b; 8.19, 4.31 and 3.81 along c. Over all directions they range from 3.71 to 8.53.", "Debye temperature: 651 K, from a mean speed of 4.79 km/s, which is over the single crystal's directions and weights the slowest waves most.", "Cahill's model gives 1.44 W/(m K) at 300 K for the conductivity that its lattice would have as a glass, which is roughly the least that it could have.", "In BLYP it is a metal, whose electrons carry and scatter heat, so Slack's estimate is left out."]}, "run_times": {"this_calculation": ["BLYP relaxation in a fixed cell for the elastic constants, 13 runs (22 atoms, 504 k-points, spin-polarised): from 4.7 min (6 steps) to 12 min (9 steps) on 16 vCPUs, summing to 88 min."]}}